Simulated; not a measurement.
{"formula": "K2Al2As2O7", "space_group": "P-3m1", "property": "electric field gradients and quadrupole couplings", "method": {"name": "r²SCAN", "program": "dft", "known_error": "In our tests on 74 crystals, 83 quadrupole couplings of various elements lay typically 10% from the measured ones, and within 25% four times in five, though small ones can be far off."}, "notes": ["The gradients are for atoms at rest. Vzz is the tensor's principal value of largest size. A coupling is the size of eQVzz/h, for the isotope's tabulated quadrupole moment Q (Stone, IAEA, INDC(NDS)-0833, 2021). A site's number counts its element's sites in the structure's order.", "The remaining notes are on the crystal's structure and ground state.", "The gap in r²SCAN is typically 20 to 30% too narrow, by our tests."], "caution": "The crystal's structure or ground state is in some doubt; see the notes after the results.", "values": {"sites": {"K": {"Vzz_1e21_V_per_m2": 1.06, "asymmetry": 0.0, "isotope": "39K", "quadrupole_coupling_size_MHz": 1.55, "highest_NQR_line_MHz": 0.776}, "Al": {"Vzz_1e21_V_per_m2": -1.41, "asymmetry": 0.0, "isotope": "27Al", "quadrupole_coupling_size_MHz": 5.0, "highest_NQR_line_MHz": 1.5}, "As": {"Vzz_1e21_V_per_m2": -25.6, "asymmetry": 0.0, "Vzz_axis": "along c", "isotope": "75As", "quadrupole_coupling_size_MHz": 192, "highest_NQR_line_MHz": 96.2}, "O1": {"Vzz_1e21_V_per_m2": 3.61, "asymmetry": 0.0, "isotope": "17O", "quadrupole_coupling_size_MHz": 2.23, "highest_NQR_line_MHz": 0.669}, "O2": {"Vzz_1e21_V_per_m2": 9.29, "asymmetry": 0.14, "isotope": "17O", "quadrupole_coupling_size_MHz": 5.75, "highest_NQR_line_MHz": 1.72}}}, "structure": {"cell": {"a": 5.469, "c": 8.164}, "sites": [["K", "2d", "1/3", "2/3", 0.4058], ["Al", "2c", 0, 0, 0.2073], ["As", "2d", "1/3", "2/3", 0.8231], ["O", "1a", 0, 0, 0], ["O", "6i", 0.1732, 0.8268, 0.7092]], "relaxed_in": "r²SCAN", "starting_structure": "a calculated one, made by putting other elements into a structure from the Materials Project or the Crystallography Open Database and relaxing it with the learned potential PET-OMat"}, "ground_state": {"method": "r²SCAN", "program": "dft", "energy_above_hull_meV_per_atom": 0, "magnetic_order": "none"}, "notes_on_the_results": {"notes": ["By Löwdin's projections, As's p orbital along the axis of Vzz holds 1.01 electrons, and the two across it 0.58 each on average. These counts move charge from anions to cations, so they compare only between sites with like neighbours, and to about 0.03 electron. In our tests such counts followed large changes of a gradient, but not always those of about 10%.", "The remaining notes are on the crystal's structure and ground state.", "Learned potentials relaxed some other structures of this formula and put them higher, and DFT didn't calculate them, so one may still be lower."]}, "run_times": {"this_property": ["r²SCAN single point with electric field gradients (13 atoms, 240 k-points): 13 s on 4 vCPUs (Intel Xeon).", "r²SCAN single point (13 atoms, 240 k-points): 19 s on 4 vCPUs (Intel Xeon).", "Together these used 2.1 vCPU-minutes."]}}